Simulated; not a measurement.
{"formula": "RbCeScCl6", "space_group": "C2/c", "property": "a calculation that gave no result", "of": {"calculation": "a fit to the energies of spin orders", "settings": {"transition": "Curie"}}, "method": {"name": "a fit to the energies of spin orders, for the crystal as relaxed in r²SCAN+U (U = 1 eV on Ce)", "program": "The DFT code for the ground state"}, "notes": ["The remaining notes are on the crystal's structure and ground state.", "r²SCAN+U can choose the wrong magnetic order, or give one to a crystal that really has none."], "caution": "The crystal's structure or ground state is in some doubt; see the notes after the results.", "structure": {"cell": {"a": 7.009, "b": 11.898, "c": 14.617, "beta": 91.11}, "sites": [["Rb", "4a", 0, 0, 0], ["Ce", "4e", 0, 0.3456, 0.25], ["Sc", "4e", 0, 0.6589, 0.25], ["Cl", "8f", 0.1304, 0.4836, 0.6368], ["Cl", "8f", 0.1587, 0.186, 0.6493], ["Cl", "8f", 0.1959, 0.1742, 0.1513]], "relaxed_in": "r²SCAN+U (U = 1 eV on Ce)", "starting_structure": "a calculated one from the Alexandria database"}, "ground_state": {"method": "r²SCAN+U", "program": "dft", "energy_above_hull_meV_per_atom": 42, "magnetic_order": "ferromagnetic", "kind_of_order_is_decided_in_this_method": false}, "notes_on_the_results": {"notes": ["The calculation in r²SCAN+U (U = 1 eV on Ce) gave no ordering temperature. The couplings were to be fitted to the energies of collinear orders. 13 runs were made, in cells of up to 36 atoms, of which 4 are left out, for moments that changed their sizes or directions. The k-meshes have 16 to 30 points. That leaves too few to fix the couplings, so there are no values. Spins that turn over or change size with their order don't follow a Heisenberg model.", "The remaining notes are on the crystal's structure and ground state.", "The crystal's relaxation began in space group P-31c with 18 atoms in the primitive cell, and didn't keep that symmetry.", "The magnetic order is undecided, since the lowest states are too close to rank with confidence.", "The gap depends on the order: in r²SCAN+U and on the same k-points, another state, with opposed spins and no net moment, has a gap that is 0.10 eV wider.", "The crystal has moments on Sc, which has no U, and in our tests on such compounds the gap in r²SCAN+U was typically a third of HSE06's."]}, "run_times": {"this_calculation": ["r²SCAN+U single point, 13 runs (spin-polarised): from 52 s (18 atoms, 30 k-points) to 10 min (36 atoms, 16 k-points) on 16 vCPUs (Intel Xeon), summing to 47 min."]}}